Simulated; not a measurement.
{"formula": "Na2Au3TlAs2", "space_group": "R-3m", "property": "electric field gradients and quadrupole couplings", "method": {"name": "r²SCAN", "program": "dft", "known_error": "These runs use's own PAW data, which differ from the ground state's."}, "notes": ["The gradients are for atoms at rest. Vzz is the tensor's principal value of largest size. A coupling is the size of eQVzz/h, for the isotope's tabulated quadrupole moment Q (Stone, IAEA, INDC(NDS)-0833, 2021).", "Spin–orbit coupling is left out, which can move the gradients at and beside Au and Tl. In our tests it moved some heavy elements' by next to nothing, and Bi's in Bi₂Se₃ by over half.", "We haven't compared a gradient at Tl with measurement, so the known error doesn't cover it."], "caution": "Some of these results are doubtful; see the notes after them.", "structure": {"cell": {"a": 5.774, "c": 19.623}, "sites": [["Na", "6c", 0, 0, 0.4145], ["Au", "9d", 0.5, 0, 0.5], ["Tl", "3a", 0, 0, 0], ["As", "6c", 0, 0, 0.2636]], "relaxed_in": "r²SCAN", "starting_structure": "a calculated one, made by putting other elements into a structure from the Materials Project or the Crystallography Open Database and relaxing it with the learned potential PET-OMat"}, "values": {"sites": {"Na": {"Vzz_1e21_V_per_m2": 0.01}, "Au": {"Vzz_1e21_V_per_m2": -35.1, "asymmetry": 0.19, "Vzz_axis": "towards a neighbouring As", "isotope": "197Au", "quadrupole_coupling_size_MHz": 465, "highest_NQR_line_MHz": 234}, "Tl": {"Vzz_1e21_V_per_m2": 0.5, "asymmetry": 0.0}, "As": {"Vzz_1e21_V_per_m2": 0.22, "asymmetry": 0.0, "isotope": "75As", "quadrupole_coupling_size_MHz": 1.64, "highest_NQR_line_MHz": 0.818}}}, "ground_state": {"method": "r²SCAN", "program": "dft", "energy_above_hull_meV_per_atom": 7, "magnetic_order": "none"}, "notes_on_the_results": {"notes": ["By Löwdin's projections in the DFT code, Au's d orbitals hold 9.71 electrons, and dxy + dx²−y² − (dxz + dyz)/2 − dz² is +0.15, with z along the axis of Vzz. These counts move charge from anions to cations, so they compare only between sites with like neighbours, and to about 0.03 electron. A positive imbalance makes Vzz more positive, but uneven p orbitals, which aren't counted, often outweigh it.", "The gradient at Au is less sure than the known error says. Those of linear gold(I) were 11 to 38% too small, and those of square-planar gold(III) up to 1.9 mm/s off, most of all where the measured one is near zero.", "At Na, Tl and As, a coarser mesh of k-points may change the gradient by up to a quarter, or by 0.04 × 10²¹ V/m² where it is small.", "At Na the asymmetry comes out as 0.00, and 23Na's coupling and highest NQR line as 0.022 and 0.011 MHz. Only Vzz is given as a value, and it shows only that the gradient is near zero, since in a metal so small a one may be mostly the k-mesh's noise.", "The remaining notes are on the crystal's structure and ground state.", "The ground state's bands, in r²SCAN, touch or overlap only slightly, and that functional can close a real gap."]}, "run_times": {"this_property": ["r²SCAN single point with electric field gradients (8 atoms, 1,960 k-points): 2.5 min on 4 vCPUs (Intel Xeon).", "r²SCAN single point with electric field gradients on a coarser k-mesh as a check (8 atoms, 11×11×11 k-mesh): 70 s on 4 vCPUs (Intel Xeon).", "r²SCAN single point (8 atoms, 675 k-points): 43 s on 4 vCPUs (Intel Xeon).", "Together these used 18 vCPU-minutes."]}}